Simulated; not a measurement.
{"formula": "AgSbTe2", "space_group": "R-3m", "property": "core-level shift in X-ray photoemission", "of": {"line": "Te 3d", "reference": "NiTe₂, in space group 164"}, "method": {"name": "r²SCAN without spin–orbit coupling, with a core electron lifted to the Fermi level on one atom in a supercell of 64 atoms, and the valence electrons relaxed (ΔSCF). Our own script subtracts the reference crystal's result", "program": "VASP 6.6.1", "known_error": "In our tests on 43 lines of metals it missed the measured shifts by 0.3 eV on average, and Pd's and Pt's in intermetallics were about 0.6 too high."}, "notes": ["A positive shift is a higher binding energy than the reference's. The initial-state part is from the level's depth in the ground state, and the screening part is positive where the hole is screened less well than in the reference. Satellites, vibrations and surfaces are left out.", "The level's depth is from the crystal's own cell, and the screening part from two runs of the supercell with the same settings, with the hole and without. There the hole's atom is a species of its own, and the others may have softer PAW files.", "The reference was calculated at its measured structure.", "The remaining notes are on the crystal's structure and ground state.", "r²SCAN+rVV10 puts Cu's and Ag's filled d levels too high, so such a compound's gap is typically 0.6 to 1.1 eV too narrow, and can close."], "values": {"binding_energy_from_the_fermi_level_eV": 572.52, "binding_energy_shift_eV": -0.1, "initial_state_part_eV": -0.32, "screening_part_eV": 0.22, "counted_from": "the Fermi level", "reference_counted_from": "the Fermi level"}, "structure": {"cell": {"a": 4.314, "c": 20.698}, "sites": [["Ag", "3a", 0, 0, 0], ["Sb", "3b", 0, 0, 0.5], ["Te", "6c", 0, 0, 0.2541]], "relaxed_in": "r²SCAN+rVV10", "starting_structure": "a calculated one from the Materials Project"}, "ground_state": {"method": "r²SCAN+rVV10", "program": "our DFT code", "energy_above_hull_meV_per_atom": 11, "magnetic_order": "none"}, "run_times": {"this_property": ["VASP, r²SCAN ground state with its core levels, 2 runs: 87 s (3 atoms, 3,757 k-points) and 2.5 min (4 atoms, 2,048 k-points) on 16 vCPUs (AMD EPYC).", "VASP, r²SCAN ΔSCF core-level binding energy from a ground state and a core-hole run, 2 runs: 10 min (54 atoms, 25 k-points) and 14 min (64 atoms, 3×3×3 k-mesh) on 16 vCPUs.", "Together these used 7.5 vCPU-hours.", "Its runs, timed or not, include those on its reference."]}}